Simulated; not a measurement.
{"formula": "HfI3", "space_group": "P6_3/mcm", "property": "phonon-limited electrical resistivity", "method": {"name": "An attempt at harmonic phonons and their coupling to the electrons by linear response in r²SCAN, without spin–orbit coupling", "program": "dft", "known_error": "In our tests, several metals that have been made had an imaginary phonon in PBEsol, and of the 48 that didn't, three had one in r²SCAN."}, "notes": ["The second relaxation and the linear response have no dispersion forces."], "structure": {"cell": {"a": 7.306, "c": 6.419}, "sites": [["Hf", "2b", 0, 0, 0], ["I", "6g", 0.328, 0, 0.25]], "relaxed_in": "r²SCAN+rVV10", "starting_structure": "a calculated one from the Materials Project"}, "values": {"resistivity_300K_microohm_cm": null}, "ground_state": {"method": "r²SCAN+rVV10", "program": "dft", "energy_above_hull_meV_per_atom": 0, "magnetic_order": "none"}, "notes_on_the_results": {"notes": ["No value is given. In r²SCAN it has an imaginary harmonic phonon, of 11.3i meV at q = (0.5, 0, 0) in the reciprocal axes of the cell that is given. The crystal may distort, or be held by its atoms' own motion, or the functional may be wrong. In that phonon, Hf has 88% of the atoms' mean square displacement and I 12%. That displacement is 88% along c and 12% in the plane of a and b. Of the mean square motion between Hf and its nearest neighbours (I), 14% is along the bonds and the rest across them. For the linear response, the crystal was first relaxed again in r²SCAN, where its volume is 8.6% larger and its cell's proportions change by 3%."]}, "run_times": {"this_property": ["r²SCAN single point (8 atoms, 4×4×4 k-mesh): 12 s on 4 vCPUs (Intel Xeon).", "r²SCAN relaxation (8 atoms, 150 k-points, 5 steps): 31 s on 4 vCPUs (Intel Xeon).", "r²SCAN relaxation (8 atoms, 392 k-points, 3 steps): 6 s on 16 vCPUs (AMD EPYC).", "r²SCAN DFPT electron–phonon coupling with its ground state, Boltzmann resistivity and Eliashberg equations, stopped early after an imaginary phonon (8 atoms, 6×6×6 k-mesh, 2×2×2 q-mesh): 2.7 min on 60 vCPUs (Intel Xeon).", "Together these used 2.8 vCPU-hours."]}}